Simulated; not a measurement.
{"formula": "CaTi8S16", "space_group": "P-3m1", "property": "optical response and colour of a metal", "method": {"name": "r²SCAN+rVV10", "program": "dft", "known_error": "In our tests on 21 metals, its reflectance near 633 nm missed the measured one by 4 percentage points in the median, but by 19 to 28 in copper, TiN and AuAl₂, and in an earlier test by 38 in VN."}, "notes": ["The spectrum is that of independent particles, without local fields or spin–orbit coupling. The free electrons' damping isn't calculated, but taken as 0.1 eV. The transitions between bands are smeared by 0.1 eV, and their lifetimes, which would smooth peaks and dips, are left out.", "A reflectance is a flat surface's at normal incidence, and the colour is that of its mirror reflection in daylight. They and ε are means over polarisations. The film is free-standing and has that mean ε, and the sunlight is AM1.5G. The sphere is far smaller than the wavelength, and a value for a range is a mean over photon energy. The dip is the lowest clear local minimum from 390 to 750 nm, and its place is only rough.", "Local fields would change ε most for light polarised perpendicular to its layers.", "The lowest plasmon is taken as the first energy at which ε₁ rises through zero with an ε₂ under 2, or under 5 if that zero is sharp. The strongest peak of energy loss can lie far higher."], "values": {"unscreened_plasma_energy_of_free_electrons_eV": 2.08, "least_unscreened_plasma_energy_over_polarisations_eV": 0.16, "polarisation_of_plasmon_and_onset": "across c", "lowest_plasmon_eV": 0.66, "interband_onset_eV": null, "width_of_clear_window_above_plasmon_eV": 0.11, "reflectance_percent": {"450 nm": 25, "550 nm": 40, "633 nm": 37, "650 nm": 38}, "permittivity_at_633_nm": {"ε1": 7.5, "ε2": 11}, "dip_in_reflectance": {"wavelength_nm": 400, "reflectance_percent": 22}, "interband_ε2": {"0.5 eV": 0.5, "0.75 eV": 0.48, "1 eV": 6.7, "1.25 eV": 6.7, "1.5 eV": 7.4, "2 eV": 11, "3 eV": 3.9, "5 eV": 9.2}, "colour_CIELAB": {"L*": 68, "a*": -6, "b*": 17, "C*": 18}, "sunlight_absorbed_by_an_opaque_piece_percent": 66, "daylight_through_a_10_nm_film_percent": 42, "width_of_hyperbolic_range_eV": 0.21, "absorption_of_a_small_sphere_in_water_um2_per_um3": {"400 to 700 nm": 16, "700 to 1350 nm": 3.9}, "mean_interband_ε2_from_800_to_2500_nm": 4.5}, "structure": {"cell": {"a": 6.824, "c": 12.525}, "sites": [["Ca", "1a", 0, 0, 0], ["Ti", "2c", 0, 0, 0.2772], ["Ti", "6i", 0.4978, 0.5022, 0.2719], ["S", "2d", "1/3", "2/3", 0.1562], ["S", "2d", "1/3", "2/3", 0.619], ["S", "6i", 0.167, 0.833, 0.843], ["S", "6i", 0.1673, 0.8327, 0.3846]], "relaxed_in": "r²SCAN+rVV10", "starting_structure": "a calculated one from the Materials Project"}, "ground_state": {"method": "r²SCAN+rVV10", "program": "dft", "energy_above_hull_meV_per_atom": 0, "magnetic_order": "none"}, "notes_on_the_results": {"notes": ["The free electrons' plasma energy is 2.08 eV (2.5 across c and 0.2 along c). The plasmon is given for light polarised across c, where the crystal conducts best. With the transitions between bands, the lowest plasmon lies at 0.66 eV, where that polarisation's ε₁ rises through zero and ε₂, with the free electrons' part, is 2.4. With such a loss a zero counts only if its width is under a fifth of its energy, and this one's width is 0.07 eV, which depends on the assumed damping. By axis, the lowest plasmons are: 0.66 eV across c and 0.40 eV along c.", "Up to 8 eV, the mean ε₂ of the transitions between bands has local peaks of 12 at 2.1 eV and 11 at 4.4 eV. For light polarised across c, the ε₂ of the transitions between bands is already over 1 at 0.3 eV, the lowest energy that is looked at, so no onset is given. But it falls under 1 higher up. Counting only energies below 5 eV, it stays there longest from 0.42 eV, and that stretch ends at 0.77 eV. It stays under 1 from the plasmon up to 0.77 eV, which is a clear window of 0.11 eV.", "At 633 nm, by axis, ε is 6.7 + 13i across c and 9.1 + 4.7i along c. Depending on the polarisation, it reflects 42% across c and 29% along c, a contrast of 13 points.", "Between 0.5 and 5 eV, a small sphere of it in water absorbs with its most prominent peak at 0.62 eV, where its cross-section for each volume is 14 μm² per μm³ and ε is −3.0 + 3.0i for the polarisation that absorbs most. By 5 eV that cross-section has risen further, to 45. The sphere's plasmon needs ε₁ near −3.5 and a small ε₂.", "From 0.41 eV to 0.62 eV the crystal is hyperbolic: ε₁ is negative for one polarisation and positive for another, and in both larger in size than ε₂. The loss matters least at 0.43 eV, where ε is −25 + 8.6i across c and 1.6 + 0.38i along c. Its lower end is set by the positive ε₁, and just beyond it ε is 0.01 + 0.60i along c. Its upper end is set by the negative ε₁, and just beyond it ε is −2.3 + 2.8i across c."]}, "run_times": {"this_property": ["r²SCAN+rVV10 single point with independent-particle optics (25 atoms, 196 k-points, 295 bands, k·p interpolation between the k-points): 86 s on 16 vCPUs (AMD EPYC)."]}}